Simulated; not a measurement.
{"formula": "Al2GeTe4", "space_group": "I-4", "property": "Raman spectrum", "method": {"name": "harmonic modes at Γ, from force constants by displacements in r²SCAN+rVV10, and Born charges and Raman tensors by perturbation theory in r²SCAN, with Placzek's formula for a powder's areas at 532 nm and 300 K, off resonance", "program": "The DFT code, with our own scripts for the modes, their symmetries and their areas", "known_error": "In our tests on 40 insulators, half of 110 measured Raman lines were met within 1.4%, and nine in ten within 7%; the line of largest area was the one that is measured strongest in 8 of 10 crystals (whose spectra we took from memory), and no efficiency was set against a measured one."}, "notes": ["Strongest means of largest area. Widths aren't calculated, and a narrow line may stand taller.", "Only a few kinds of bond are examined in naming a mode's motion, so it may also stretch others.", "Stability away from Γ wasn't calculated.", "The values leave out spin–orbit coupling.", "The remaining notes are on the crystal's structure and ground state.", "Without spin–orbit coupling, a narrow gap in r²SCAN+rVV10 of a compound of Sb, Te, Hg or Tl can be too wide as well as too narrow."], "caution": "Some of these results are doubtful; see the notes after them.", "structure": {"cell": {"a": 6.385, "c": 11.414}, "sites": [["Al", "2a", 0, 0, 0], ["Al", "2c", 0, 0.5, 0.25], ["Ge", "2b", 0, 0, 0.5], ["Te", "8g", 0.2257, 0.2365, 0.8604]], "relaxed_in": "r²SCAN+rVV10", "starting_structure": "a calculated one from the Open Quantum Materials Database"}, "values": {"lines_allowed_by_symmetry": 13, "strongest_line_cm-1": 119, "strongest_line_percent_of_area": 37, "strongest_line_efficiency_1e-9_per_cm_per_sr": 5600, "total_efficiency_1e-9_per_cm_per_sr": 15000, "lines": [{"frequency_cm-1": 45, "symmetry": "E", "area_percent_of_strongest": null, "kinetic_energy_and_motion": "Te 90%"}, {"frequency_cm-1": 69, "symmetry": "B", "area_percent_of_strongest": 56, "kinetic_energy_and_motion": "Te 70%, Ge 22%"}, {"frequency_cm-1": 82, "symmetry": "E", "area_percent_of_strongest": 23, "kinetic_energy_and_motion": "Te 85%"}, {"frequency_cm-1": 91, "symmetry": "B", "area_percent_of_strongest": 24, "kinetic_energy_and_motion": "Te 89%"}, {"frequency_cm-1": 92, "symmetry": "A", "area_percent_of_strongest": 19, "kinetic_energy_and_motion": "Te 100%"}, {"frequency_cm-1": 119, "symmetry": "A", "area_percent_of_strongest": 100, "kinetic_energy_and_motion": "Te 100%"}, {"frequency_cm-1": 144, "symmetry": "A", "area_percent_of_strongest": 24, "kinetic_energy_and_motion": "Te 100%"}, {"frequency_cm-1": 145, "symmetry": "E", "area_percent_of_strongest": 4, "kinetic_energy_and_motion": "Ge 77%, Te 23%"}, {"frequency_cm-1": 165, "symmetry": "B", "area_percent_of_strongest": 6, "kinetic_energy_and_motion": "Ge 62%, Te 38%"}, {"frequency_cm-1": 253, "symmetry": "B", "area_percent_of_strongest": 3, "kinetic_energy_and_motion": "Al 84%, Te 16%; stretches Al–Te"}, {"frequency_cm-1": 286, "symmetry": "E", "area_percent_of_strongest": 1, "kinetic_energy_and_motion": "Al 85%; stretches Al–Te"}, {"frequency_cm-1": 303, "symmetry": "B", "area_percent_of_strongest": 8, "kinetic_energy_and_motion": "Al 92%; stretches Al–Te"}, {"frequency_cm-1": 316, "symmetry": "E", "area_percent_of_strongest": 3, "kinetic_energy_and_motion": "Al 91%; stretches Al–Te"}], "optical_modes_by_where_symmetry_allows_them": {"Raman": "3A", "Raman and infrared": "5B + 5E"}, "mean_electronic_permittivity": 9.28}, "ground_state": {"method": "r²SCAN+rVV10", "program": "dft", "energy_above_hull_meV_per_atom": 98, "magnetic_order": "none"}, "notes_on_the_results": {"notes": ["Its lines under 50 cm⁻¹ aren't counted among the strongest, in the shares or in the efficiencies. They lie close to the laser's own line, and their areas go nearly as the inverse square of an unsure frequency. As calculated, and in percent of the strongest line above 50 cm⁻¹, the area is 202 at 45 cm⁻¹.", "In the vibration at 119 cm⁻¹, with the largest move of an atom taken as 0.1 Å, the first-order changes of length include +0.05 to +0.06 Å for Al–Te (2.63 Å long) and −0.08 Å for Ge–Te (2.90 Å long).", "With a least direct gap of only 1.58 eV in r²SCAN+rVV10, the Raman strengths are rough, and in our test a gap of 1.2 eV gave ZnO the wrong strongest line. They grow fast as a gap narrows, so any error in the gap shows in them, and a laser of 2.33 eV that is near the real gap, or above it, gives other strengths, by resonance.", "Polar modes are given at their transverse frequencies, with only the Raman area that is scattered within about 15 cm⁻¹ of those. Their longitudinal and oblique waves scatter at other frequencies, up to 329 cm⁻¹, and are left out of the lines, the total and the shares.", "The remaining notes are on the crystal's structure and ground state.", "In a separate calculation of its elastic constants at 0 K, a strain lowered the structure's energy, so it came out mechanically unstable. These values are for it undistorted."]}, "run_times": {"this_property": ["r²SCAN+rVV10 finite-difference Γ-point phonons with their ground state (7 atoms, 75 k-points): 23 s on 16 vCPUs (AMD EPYC).", "r²SCAN DFPT permittivity and Born charges with their ground state (7 atoms, 75 k-points, further k-points of its own for the field's response): 19 s on 16 vCPUs (Intel Xeon).", "r²SCAN DFPT Raman tensors and χ⁽²⁾ with their ground state (7 atoms, 4×4×4 k-mesh, 6×6×6 k-mesh for the density and further k-points of its own for the field's response): 4.0 min on 16 vCPUs (Intel Xeon).", "Together these used 75 vCPU-minutes."]}}